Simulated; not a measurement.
{"formula": "K3Sc3CrTe8", "space_group": "R-3m", "property": "magnetic ground state among collinear orders", "method": {"name": "r²SCAN+rVV10", "program": "dft", "known_error": "On metals of V to Ni other than oxides and halides in our tests, it told rightly whether a magnet has a net moment or is an antiferromagnet in 82 of 96, made strong magnets' net moments 14% too large on average, and gave moments to 13 of 22 that have no magnetic order. Its competing phases and elements may have used any of our builds. Put on one zero, their energies agreed within 0.13 meV per atom in nine of ten, but about one magnetic run in fifty ended in another state."}, "notes": ["The moments are spins alone, and a site's is that within a sphere whose radius is about 0.4 of its atom's shortest bond.", "A label such as Te2 counts that element's sites, in the structure's order.", "The values with spin–orbit coupling rest on a further run, with no atom moved and the spins started along c. All the others leave it out.", "Plain r²SCAN's moments in the antiferromagnetic metals that we tested were about right where the measured ones are large, but 1 to 2 μB too high where those are about 2 μB or less. Plain r²SCAN also gives moments, small or large, to many metals that have no magnetic order."], "caution": "Some of these results are doubtful; see the notes after them.", "values": {"magnetic_order": "antiferromagnetic", "kind_of_order_is_decided_in_this_method": true, "net_moment_μB_per_formula_unit": 0.0, "site_moments_μB": {"Cr": [3.19, -3.19], "Te2": [0.05, -0.05]}, "with_spin_orbit": {"sizes_of_spin_moments_μB": {"Cr": 3.2}}, "without_it_on_the_same_k_points": {"sizes_of_spin_moments_μB": {"Cr": 3.19}}, "list_of_orders": [{"order": "the ground state's order (spins opposed in 2/3 of the Cr–Cr pairs at 8.23 Å and 1/3 at 9.63 Å)", "energy_meV_per_magnetic_atom": -2.6}, {"order": "spins opposed in none of the Cr–Cr pairs at 8.23 Å and all at 9.63 Å", "energy_meV_per_magnetic_atom": -0.3}, {"order": "parallel spins", "energy_meV_per_magnetic_atom": 0}, {"order": "spins opposed in 2/3 of the Cr–Cr pairs at 8.23 Å and 2/3 at 9.63 Å", "energy_meV_per_magnetic_atom": 6.9}]}, "structure": {"cell": {"a": 8.228, "c": 25.143}, "sites": [["K", "9d", 0.5, 0, 0.5], ["Sc", "9e", 0.5, 0, 0], ["Cr", "3a", 0, 0, 0], ["Te", "6c", 0, 0, 0.266], ["Te", "18h", 0.1609, 0.8391, 0.0647]], "relaxed_in": "r²SCAN+rVV10", "starting_structure": "a calculated one from the Alexandria database"}, "ground_state": {"method": "r²SCAN+rVV10", "program": "dft", "energy_above_hull_meV_per_atom": 46}, "notes_on_the_results": {"notes": ["By their coarse meshes of k-points, the list's energies can be several meV off.", "Spins are opposed in 2/3 of the Cr–Cr pairs at 8.23 Å and in 1/3 at 9.63 Å. The spins form alternating (101) layers, 6.9 Å apart. With its spins parallel, the net moment is 2.90 μB per formula unit, which counts the spin outside the spheres too.", "This is the lowest state found from six collinear starts. The list's distances and energies, per Cr, are from rougher runs with fewer k-points, on the structure relaxed from parallel spins. With the full k-points, and relaxed only where that promised a gain, this state lies 8.9 meV per Cr below parallel spins. Relaxing this order promised next to no gain, so its structure is the one to which the parallel start relaxed.", "The ground state's Fermi level lies about 0.6 eV below a gap of about 0.7 eV, with 2 holes between them for every 30 atoms.", "Spin–orbit coupling takes the ground state's density of states at the Fermi level from 0.15 to 0.20 per eV per atom."]}}